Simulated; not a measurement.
{"title": "Ligand's swap with surface hydrogen, on Ge(100)-(2×1), with one H on each dimer atom: Zr(NMe₂)₄ swaps NMe₂ for the hydrogen of Ge–H", "sort": "ligand's swap with surface hydrogen", "process": "Steps of this sort occur in area-selective deposition. These molecules and this surface are one of many combinations that were calculated for comparison, and need not be a working process.", "equation": "Ge–H* + Zr(NMe₂)₄ → Ge–NMe₂* + ZrH(NMe₂)₃", "notation": "A star marks what is bound to the surface. NMe₂ is dimethylamido.", "surface": "Ge(100)-(2×1), with one H on each dimer atom", "molecules": ["Zr(NMe₂)₄, tetrakis(dimethylamido)zirconium (TDMAZ)"], "series": [{"series": "on several surfaces: Zr(NMe₂)₄ swaps NMe₂ for the hydrogen of X–H", "what_changes": "the surface", "here": "Ge(100)-(2×1), with one H on each dimer atom"}, {"series": "on Ge(100)-(2×1), with one H on each dimer atom: M(NMe₂)₄ swaps NMe₂ for the hydrogen of Ge–H", "what_changes": "the central atom M", "here": "Zr"}, {"series": "on Ge(100)-(2×1), with one H on each dimer atom: ZrL₄ swaps L for the hydrogen of Ge–H", "what_changes": "the ligand L", "here": "NMe₂"}, {"series": "on Ge(100)-(2×1), with one H on each dimer atom: a precursor of Zr swaps NMe₂ for the hydrogen of Ge–H", "what_changes": "the rest of the precursor", "here": "Zr(NMe₂)₄"}], "method": {"slab": "The slab was cut from the bulk crystal, with 7 atomic layers and an H-capped back. The lowest 2 layers and their H are held. The cell has r²SCAN+rVV10's own lattice constants. For this record DFT relaxed all but the 32 held atoms of the slab's 80 (Ge₅₆H₂₄), in a periodic cell of 11.31 by 11.31 Å at 90° (1.28 nm²) that is 30 Å high.", "dft": "Plane-wave PAW DFT in our DFT code, with a cutoff of 510 eV (around which the plane waves fade out), a 2×2 mesh of k-points shifted from Γ by 0.5 and 0.5 of a step, Gaussian smearing of 0.01 eV and a dipole correction. Each gas is one molecule in a box, at the same cutoff. Structures were converged on r²SCAN+rVV10's own forces, to 0.03 eV/Å unless a doubt says otherwise, by our optimiser, in which a learned potential only chooses the next point. Each energy is then a single point with a search for lower electronic states, magnetic ones included. The values in HSE06-D3(BJ), rev-vdW-DF2, RPBE and ωB97M-V are such single points on r²SCAN+rVV10's structures, and not those methods' own minima or saddles. RPBE has no dispersion term, so can put a state that dispersion binds, as it does a large adsorbed molecule, far too high.", "search": "Paths were searched with the potential PET-MAD (PET-MAD-S 1.6, learned from r²SCAN without spin), with D3(BJ) added. From 2 choices of reacting atoms it relaxed 263 poses with the bonds half made, tried to climb from 22 of them to saddles, and drove the bonds from 20 other starts, and found 17 paths, repeats included. A second learned potential made 80 further searches for saddles and relaxed 200 poses of the adsorbed gas. 3 of the lowest paths were then tried in DFT. The record gives one that runs downhill from the gas if there is one, and otherwise the lowest, preferring those without side reactions. Each saddle has a negative curvature in DFT, and was followed down on both sides. A lower path, or another reaction altogether, may exist. Any barrier between the gas and the path's start wasn't searched for in DFT.", "zero_point_terms": "They are harmonic, from the vibrations of 19 atoms at and around the reacting bonds, with all the others held. Each is for r²SCAN+rVV10's own states, and needn't suit a method whose value is between others. None is given for a value whose free molecule isn't wholly among those atoms.", "warnings": "The optimiser's points go through the program's interface for dynamics, which can warn of a trajectory's energy whenever the search jumps to an unrelated structure. A real change of electronic state at a given structure shows against its single point, and is then listed as a doubt."}, "known_errors": ["This sort of step hasn't been checked against measurements. Where 17 of our saddles' energies from the gas were set against experiments, mostly for small molecules on silicon and metals, r²SCAN+rVV10 was off by 0.38 eV on average (70% of their mean size), and too low in 16. On the same structures the error was 0.30 eV (55%) in rev-vdW-DF2, 0.28 eV (51%) in RPBE.", "In 97 random steps of this kind, searched with one potential, a second search with twice the tries found a path more than 0.1 eV lower, or one with no barrier, in 16, where barriers averaged 0.9 eV. Three slower ones hadn't ended, and neither search can find a mechanism that wasn't among its routes.", "On our structures, mostly of non-metals, VASP's single points repeated 133 of r²SCAN+rVV10's barriers to 0.008 eV on average (1% of their mean size), and 159 reaction energies to 0.012 eV (1%). A finer k-mesh moved such values by under 0.01 eV on average (under 1%), and by 0.17 eV at most.", "Energies are electronic ones, extrapolated to no smearing, with no zero-point, thermal or entropy terms and no spin–orbit coupling. They hold for this slab and coverage, and the slab's size wasn't varied for this case."], "reacting_bonds": {"site_and_mechanism": "at a GeH bonded to three Ge", "bonds_to_form": ["Ge50–N92", "Zr81–H74"], "bonds_to_break": ["Ge50–H74"], "bonds_free_to_break_or_stay": ["Zr81–N92"]}, "outcome": "Two saddles were found on the path. The path's largest rise is from the adsorbed complex to the products apart.", "values": [{"quantity": "barrier", "definition": "The energy of saddle 1 less that of the adsorbed complex. It's the path's largest rise from a minimum to a later saddle. The path itself starts 0.03 eV above the latter, and no barrier between those two was calculated. In RPBE, another of the path's saddles or minima gives a larger value, which is the one given.", "eV": {"r²SCAN+rVV10": 0.68, "HSE06-D3(BJ)": 0.73, "rev-vdW-DF2": 0.63, "RPBE": 1.38, "ωB97M-V": 0.84}, "agreement": "The slab's 4 methods with dispersion span 0.21 eV, or 31% of r²SCAN+rVV10's value.", "zero_point_term_to_add_eV": {"r²SCAN+rVV10": 0.01}}, {"quantity": "saddle's energy from the gas", "definition": "The energy of saddle 1 less that of the reactants apart. It's negative where the saddle lies below the gas's level. In RPBE, another of the path's saddles or minima gives a larger value, which is the one given.", "eV": {"r²SCAN+rVV10": -0.02, "HSE06-D3(BJ)": -0.13, "rev-vdW-DF2": 0.02, "RPBE": 2.01, "ωB97M-V": 0.03}, "agreement": "The slab's 4 methods with dispersion lie on both sides of zero, and span 0.16 eV."}, {"quantity": "reverse barrier", "definition": "The energy of saddle 1 less that of the path's end. It's the largest such rise on the way back from the path's end. In RPBE, another of the path's saddles or minima gives a larger value, which is the one given.", "eV": {"r²SCAN+rVV10": 0.33, "HSE06-D3(BJ)": 0.39, "rev-vdW-DF2": 0.23, "RPBE": 0.23, "ωB97M-V": 0.59}, "agreement": "The slab's 4 methods with dispersion span 0.36 eV, or 109% of r²SCAN+rVV10's value.", "zero_point_term_to_add_eV": {"r²SCAN+rVV10": -0.02}}, {"quantity": "largest rise", "definition": "Each method's own largest rise from one state to a later one, between the reactants and the products, among the states that it calculated. In r²SCAN+rVV10 it's from the adsorbed complex to the products apart.", "eV": {"r²SCAN+rVV10": 1.5, "HSE06-D3(BJ)": 1.62, "rev-vdW-DF2": 1.4, "RPBE": 2.01, "ωB97M-V": 1.54}, "agreement": "The slab's 4 methods with dispersion span 0.22 eV, or 15% of r²SCAN+rVV10's value."}, {"quantity": "adsorption energy", "definition": "The energy of the adsorbed complex less that of the reactants apart. It's negative where the gas binds, before it reacts. Only places near the reacting sites were searched.", "eV": {"r²SCAN+rVV10": -0.7, "HSE06-D3(BJ)": -0.85, "rev-vdW-DF2": -0.61, "RPBE": 0.63, "ωB97M-V": -0.81}, "agreement": "The slab's 4 methods with dispersion agree on the sign, and span 0.24 eV, or 34% of r²SCAN+rVV10's value. RPBE, without dispersion, has the opposite sign to r²SCAN+rVV10."}, {"quantity": "reaction energy", "definition": "The energy of the products apart less that of the reactants apart. It's negative where the step releases energy. The surface after was relaxed from this path's end, and may not be in its lowest form.", "eV": {"r²SCAN+rVV10": 0.8, "HSE06-D3(BJ)": 0.77, "rev-vdW-DF2": 0.79, "RPBE": 1.11, "ωB97M-V": 0.73}, "agreement": "The slab's 4 methods with dispersion agree on the sign, and span 0.07 eV, or 9% of r²SCAN+rVV10's value. RPBE, without dispersion, has the same sign as r²SCAN+rVV10."}, {"quantity": "reaction energy before anything leaves", "definition": "The energy of the path's end less that of the reactants apart.", "eV": {"r²SCAN+rVV10": -0.36, "HSE06-D3(BJ)": -0.52, "rev-vdW-DF2": -0.21, "RPBE": 1.78, "ωB97M-V": -0.56}, "agreement": "The slab's 4 methods with dispersion agree on the sign, and span 0.35 eV, or 97% of r²SCAN+rVV10's value. RPBE, without dispersion, has the opposite sign to r²SCAN+rVV10."}, {"quantity": "desorption energy of what leaves", "definition": "The energy of the products apart less that of the path's end. It includes the surface's relaxation afterwards, and no barrier to it was searched for.", "eV": {"r²SCAN+rVV10": 1.15, "HSE06-D3(BJ)": 1.29, "rev-vdW-DF2": 1.0, "RPBE": -0.67, "ωB97M-V": 1.29}, "agreement": "The slab's 4 methods with dispersion agree on the sign, and span 0.29 eV, or 25% of r²SCAN+rVV10's value. RPBE, without dispersion, has the opposite sign to r²SCAN+rVV10."}], "rate_constants": {"about": "log₁₀ of rates in s⁻¹ over one saddle at one site, by harmonic transition-state theory. Each takes its method's energies, and r²SCAN+rVV10's quantum vibrations of the atoms that the zero-point terms cover, with those under 50 cm⁻¹ raised to that. The spread is that of the methods with dispersion. It isn't the whole error, since tunnelling, other paths, anharmonic motion and the other atoms' entropy are left out. None is given where a barrier is too low for the theory, or from a molecule that the method binds by under 3kT. They haven't been checked against measurements, and aren't rates of growth or etching.", "tables": [{"of": "From the adsorbed complex over saddle 1. The molecule can desorb instead, so this doesn't rank gases by how readily they react. In RPBE another saddle or minimum gives a larger rise, so there the step is probably slower. The products lie above this saddle, so the whole step can be far slower.", "rates": [{"celsius": 100, "log10_per_second": {"r²SCAN+rVV10": 2.4, "HSE06-D3(BJ)": 1.7, "rev-vdW-DF2": 3.0, "RPBE": null, "ωB97M-V": 0.2}, "spread_in_decades": 2.8}, {"celsius": 200, "log10_per_second": {"r²SCAN+rVV10": 4.3, "HSE06-D3(BJ)": 3.8, "rev-vdW-DF2": 4.8, "RPBE": null, "ωB97M-V": 2.6}, "spread_in_decades": 2.2}, {"celsius": 300, "log10_per_second": {"r²SCAN+rVV10": 5.6, "HSE06-D3(BJ)": 5.1, "rev-vdW-DF2": 6.0, "RPBE": null, "ωB97M-V": 4.1}, "spread_in_decades": 1.9}, {"celsius": 400, "log10_per_second": {"r²SCAN+rVV10": 6.5, "HSE06-D3(BJ)": 6.1, "rev-vdW-DF2": 6.8, "RPBE": null, "ωB97M-V": 5.2}, "spread_in_decades": 1.6}]}, {"of": "Backwards from the path's end over saddle 1. The molecule can desorb instead, so this doesn't rank gases by how readily they react. In RPBE another saddle or minimum gives a larger rise, so there the step is probably slower.", "rates": [{"celsius": 100, "log10_per_second": {"r²SCAN+rVV10": 8.7, "HSE06-D3(BJ)": 7.9, "rev-vdW-DF2": 10.0, "RPBE": null, "ωB97M-V": 5.2}, "spread_in_decades": 4.8}, {"celsius": 200, "log10_per_second": {"r²SCAN+rVV10": 9.7, "HSE06-D3(BJ)": 9.1, "rev-vdW-DF2": 10.7, "RPBE": null, "ωB97M-V": 6.9}, "spread_in_decades": 3.8}, {"celsius": 300, "log10_per_second": {"r²SCAN+rVV10": 10.3, "HSE06-D3(BJ)": 9.8, "rev-vdW-DF2": 11.1, "RPBE": null, "ωB97M-V": 8.0}, "spread_in_decades": 3.1}, {"celsius": 400, "log10_per_second": {"r²SCAN+rVV10": 10.7, "HSE06-D3(BJ)": 10.3, "rev-vdW-DF2": 11.5, "RPBE": null, "ωB97M-V": 8.8}, "spread_in_decades": 2.7}]}]}, "notes": ["Where two minima follow each other on the path, the saddle between them wasn't located. They can differ in conformation or in bonding.", "A separate search over sites and conformers found no product of this equation alone that lies more than 0.05 eV below this path's."], "states": {"about": "All of these are r²SCAN+rVV10's, unless a key names another method. An atom's number is its place in the cell, and a bonded neighbour is any atom within about 1.3 times the sum of the covalent radii, which at a saddle can be a mere contact. Energies count from the surface before the step, with any arriving gas far away. An imaginary wavenumber is from DFT's curvature along a direction that the optimiser's model gave, so its size is a lower limit. Stiff vibrations are the harmonic ones above 1300 cm⁻¹, of the atoms around the reacting bonds alone. Bader's charges are left out where their basins were doubtful, and on a slab with covalent bonds between like atoms, where their signs can mislead. Löwdin's are on another scale, and are too positive by the electrons that their orbitals miss, as their mean shows. A slab's gap and edges are those of the whole thin slab at its k-points, surface states and underside included, so they aren't the material's own. Those points omit Γ, so they can overstate even the slab's gap, and serve only to compare states. Where a molecule has no bound empty level, its LUMO is a state of its box. The dipole is the whole cell's, and is positive where its positive end is on top.", "in_order": [{"state": "the surface before the step", "is": "a minimum", "lengths_Å": {"Ge50–H74": 1.54}, "stiff_vibrations_per_cm": [2048, 2056], "bonded_neighbours_Å": {"Ge50": "H74 1.54, Ge42 2.45, Ge47 2.45, Ge53 2.50", "H74": "Ge50 1.54"}, "loewdin_charges_e": {"Ge50": 0.1, "H74": -0.02, "mean of all atoms": 0.03}, "gap_eV": {"r²SCAN+rVV10": 1.39, "HSE06-D3(BJ)": 1.79}, "band_edges_from_the_vacuum_eV": {"r²SCAN+rVV10": {"highest_filled": -4.93, "lowest_empty": -3.54}, "HSE06-D3(BJ)": {"highest_filled": -5.11, "lowest_empty": -3.32}}, "dipole_e_Å": -0.01}, {"state": "the arriving gas", "is": "a molecule of ZrC₈H₂₄N₄", "lengths_Å": {"Zr81–N92": 2.06}, "bonded_neighbours_Å": {"Zr81": "N110 2.06, N92 2.06, N83 2.06, N101 2.06", "N92": "C91 1.44, C93 1.45, Zr81 2.06"}, "loewdin_charges_e": {"Zr81": 1.33, "N92": -0.44, "mean of all atoms": 0.04}, "homo_lumo_gap_eV": {"r²SCAN+rVV10": 4.13, "HSE06-D3(BJ)": 4.75}}, {"state": "the adsorbed complex", "is": "a minimum off the path, the lowest that was found with the gas whole, which may lie at another site", "energy_eV": -0.7, "lengths_Å": {"Zr81–N92": 2.06, "Zr81–H74": 3.03, "N83–H74": 2.42}, "bonded_neighbours_Å": {"H74": "Ge50 1.54", "Zr81": "N110 2.06, N83 2.06, N92 2.06, N101 2.07", "N83": "C84 1.44, C82 1.45, Zr81 2.06", "N92": "C91 1.45, C93 1.45, Zr81 2.06"}, "loewdin_charges_e": {"H74": -0.04, "Zr81": 1.32, "N83": -0.41, "N92": -0.43, "mean of all atoms": 0.03}, "gap_eV": {"r²SCAN+rVV10": 1.38, "HSE06-D3(BJ)": 1.79}, "dipole_e_Å": 0.15}, {"state": "the path's start", "is": "a minimum", "energy_eV": -0.67, "lengths_Å": {"Ge50–N92": 3.79, "Zr81–H74": 3.04, "Ge50–H74": 1.54, "Zr81–N92": 2.07}}, {"state": "saddle 1", "is": "a saddle", "energy_eV": -0.02, "lengths_Å": {"Ge50–N92": 2.41, "Zr81–H74": 2.19, "Ge50–H74": 1.59, "Zr81–N92": 2.2}, "angles_deg": {"H74–Ge50–N92": 71, "Zr81–N92–Ge50": 92, "Ge50–H74–Zr81": 122, "N92–Zr81–H74": 66}, "imaginary_wavenumber_per_cm": 39, "bonded_neighbours_Å": {"Ge50": "H74 1.59, N92 2.41, Ge53 2.51, Ge42 2.51, Ge47 2.56", "H74": "Ge50 1.59, Zr81 2.19", "Zr81": "N83 2.05, N110 2.05, N101 2.07, N92 2.20, H74 2.19, C93 2.81", "N92": "C91 1.46, C93 1.46, Zr81 2.20, Ge50 2.41"}, "loewdin_charges_e": {"Ge50": 0.23, "H74": -0.12, "Zr81": 1.29, "N92": -0.42, "mean of all atoms": 0.03}, "gap_eV": {"r²SCAN+rVV10": 1.26, "HSE06-D3(BJ)": 1.67}, "dipole_e_Å": 0.43}, {"state": "intermediate 1", "is": "a minimum", "energy_eV": -0.26, "lengths_Å": {"Ge50–N92": 2.0, "Zr81–H74": 2.11, "Ge50–H74": 1.81, "Zr81–N92": 2.31}}, {"state": "intermediate 2", "is": "a minimum", "energy_eV": -0.27, "lengths_Å": {"Ge50–N92": 2.0, "Zr81–H74": 2.14, "Ge50–H74": 1.8, "Zr81–N92": 2.3}}, {"state": "saddle 2", "is": "a saddle", "energy_eV": -0.13, "lengths_Å": {"Ge50–N92": 1.95, "Zr81–H74": 2.0, "Ge50–H74": 2.2, "Zr81–N92": 2.44}, "angles_deg": {"H74–Ge50–N92": 73, "Zr81–N92–Ge50": 103, "Ge50–H74–Zr81": 111, "N92–Zr81–H74": 67}, "imaginary_wavenumber_per_cm": 30, "bonded_neighbours_Å": {"Ge50": "N92 1.95, Ge47 2.47, Ge53 2.48, Ge42 2.55", "H74": "Zr81 2.00", "Zr81": "H74 2.00, N110 2.04, N83 2.07, N101 2.08, N92 2.44", "N92": "C93 1.47, C91 1.48, Ge50 1.95, Zr81 2.44"}, "loewdin_charges_e": {"Ge50": 0.35, "H74": -0.3, "Zr81": 1.28, "N92": -0.38, "mean of all atoms": 0.03}, "gap_eV": {"r²SCAN+rVV10": 1.3, "HSE06-D3(BJ)": 1.81}, "dipole_e_Å": 0.3}, {"state": "the path's end", "is": "a minimum", "energy_eV": -0.36, "lengths_Å": {"Ge50–N92": 1.93, "Zr81–H74": 1.93, "Ge50–H74": 2.69, "Zr81–N92": 2.63}, "bonded_neighbours_Å": {"Ge50": "N92 1.93, Ge47 2.45, Ge53 2.49, Ge42 2.49", "H74": "Zr81 1.93", "Zr81": "H74 1.93, N101 2.05, N110 2.05, N83 2.09, N92 2.63, C109 2.88", "N92": "C93 1.47, C91 1.47, Ge50 1.93, Zr81 2.63"}, "loewdin_charges_e": {"Ge50": 0.36, "H74": -0.31, "Zr81": 1.22, "N92": -0.39, "mean of all atoms": 0.03}, "gap_eV": {"r²SCAN+rVV10": 1.36, "HSE06-D3(BJ)": 1.84}, "dipole_e_Å": 0.3}, {"state": "the surface after the step", "is": "a minimum", "lengths_Å": {"Ge50–N92": 1.86}, "bonded_neighbours_Å": {"Ge50": "N92 1.86, Ge47 2.45, Ge42 2.48, Ge53 2.50", "N92": "C93 1.45, C91 1.45, Ge50 1.86"}, "loewdin_charges_e": {"Ge50": 0.39, "N92": -0.39, "mean of all atoms": 0.03}, "gap_eV": {"r²SCAN+rVV10": 1.36, "HSE06-D3(BJ)": 1.77}, "band_edges_from_the_vacuum_eV": {"r²SCAN+rVV10": {"highest_filled": -4.73, "lowest_empty": -3.37}, "HSE06-D3(BJ)": {"highest_filled": -4.94, "lowest_empty": -3.17}}, "dipole_e_Å": 0.1}, {"state": "the leaving gas", "is": "a molecule of ZrC₆H₁₉N₃", "lengths_Å": {"Zr81–H74": 1.9}, "stiff_vibrations_per_cm": [1553], "bonded_neighbours_Å": {"H74": "Zr81 1.90", "Zr81": "H74 1.90, N101 2.03, N83 2.03, N110 2.03, C84 2.89, C111 2.89, C100 2.89"}, "loewdin_charges_e": {"H74": -0.37, "Zr81": 1.21, "mean of all atoms": 0.04}, "homo_lumo_gap_eV": {"r²SCAN+rVV10": 4.39, "HSE06-D3(BJ)": 5.19}}]}, "structures": {"about": "Positions in Å of the reacting groups and the atoms that hold them, with the vacuum along +z. The slab is periodic in its plane, so two bonded atoms may be printed a cell apart. The minima and saddles are r²SCAN+rVV10's.", "the path's start": "Ge42 7.15 7.00 14.01; Ge47 9.99 9.81 14.00; Ge50 9.03 7.96 15.27; Ge53 10.79 6.19 15.26; H74 8.70 8.34 16.73; Zr81 9.20 9.17 19.61; C82 11.05 7.12 20.59; N83 11.05 8.31 19.75; C84 12.34 8.61 19.20; H85 11.36 6.23 20.02; H86 11.72 7.22 21.45; H87 10.04 6.92 20.98; H88 13.10 8.78 19.99; H89 12.29 9.50 18.58; H90 12.71 7.78 18.57; C91 8.12 6.39 18.53; N92 7.87 7.77 18.87; C93 6.50 8.16 18.61; H94 9.15 6.11 18.77; H95 7.44 5.71 19.07; H96 7.97 6.20 17.46; H97 6.33 9.20 18.89; H98 5.78 7.54 19.16; H99 6.25 8.07 17.53; C100 9.13 9.48 22.79; N101 8.59 9.80 21.49; C102 7.41 10.63 21.58; H103 10.03 8.87 22.70; H104 8.41 8.93 23.41; H105 9.40 10.39 23.34; H106 7.05 10.91 20.59; H107 6.59 10.13 22.11; H108 7.62 11.57 22.12; C109 9.91 11.97 19.03; N110 9.18 10.86 18.44; C111 8.37 11.28 17.33; H112 10.50 11.64 19.89; H113 10.61 12.42 18.31; H114 9.24 12.77 19.38; H115 7.79 10.44 16.93; H116 7.66 12.08 17.62; H117 8.98 11.69 16.51", "saddle 1": "Ge42 7.13 7.02 14.14; Ge47 9.93 9.70 13.98; Ge50 9.04 7.88 15.53; Ge53 10.86 6.16 15.31; H74 9.18 9.04 16.60; Zr81 9.42 8.61 18.74; C82 11.80 6.78 19.34; N83 11.39 8.14 19.04; C84 12.48 9.07 19.26; H85 12.61 6.45 18.67; H86 12.15 6.68 20.37; H87 10.97 6.08 19.20; H88 12.78 9.10 20.32; H89 12.19 10.08 18.95; H90 13.36 8.79 18.67; C91 8.29 5.73 18.17; N92 8.24 7.10 17.66; C93 6.92 7.71 17.83; H94 9.24 5.27 17.89; H95 8.19 5.70 19.27; H96 7.49 5.11 17.76; H97 6.99 8.81 17.81; H98 6.46 7.43 18.79; H99 6.22 7.45 17.02; C100 8.94 7.36 21.57; N101 8.53 8.33 20.58; C102 7.44 9.14 21.07; H103 9.77 6.75 21.20; H104 8.11 6.67 21.83; H105 9.27 7.83 22.50; H106 7.15 9.90 20.34; H107 6.54 8.53 21.28; H108 7.70 9.66 22.01; C109 9.79 11.37 19.60; N110 9.18 10.63 18.51; C111 8.55 11.51 17.56; H112 10.23 10.70 20.34; H113 10.58 12.05 19.24; H114 9.05 11.99 20.14; H115 8.09 10.94 16.74; H116 7.77 12.13 18.02; H117 9.28 12.20 17.11", "saddle 2": "Ge42 7.21 7.06 14.06; Ge47 10.01 9.84 14.05; Ge50 9.20 7.93 15.40; Ge53 10.86 6.09 15.25; H74 10.90 8.42 16.70; Zr81 10.30 9.31 18.38; C82 13.09 8.11 19.15; N83 12.29 9.29 18.94; C84 13.01 10.49 19.30; H85 14.07 8.20 18.67; H86 13.26 7.91 20.21; H87 12.60 7.23 18.71; H88 13.35 10.47 20.35; H89 12.39 11.38 19.17; H90 13.91 10.62 18.67; C91 8.36 6.85 17.83; N92 8.48 8.18 17.19; C93 7.17 8.84 17.18; H94 9.35 6.42 17.98; H95 7.88 6.95 18.80; H96 7.77 6.16 17.21; H97 7.22 9.78 16.63; H98 6.85 9.05 18.20; H99 6.40 8.21 16.70; C100 10.03 7.33 20.81; N101 9.50 8.48 20.11; C102 8.28 8.94 20.71; H103 10.96 6.98 20.34; H104 9.32 6.49 20.81; H105 10.26 7.57 21.86; H106 7.90 9.83 20.21; H107 7.48 8.17 20.69; H108 8.43 9.20 21.78; C109 9.63 12.03 19.57; N110 9.53 11.20 18.39; C111 9.00 11.91 17.26; H112 10.04 11.45 20.41; H113 10.29 12.89 19.40; H114 8.65 12.42 19.87; H115 8.92 11.26 16.38; H116 7.99 12.30 17.46; H117 9.63 12.76 16.97", "the path's end": "Ge42 7.16 7.03 14.05; Ge47 10.00 9.82 14.00; Ge50 9.11 7.94 15.30; Ge53 10.83 6.14 15.27; H74 11.33 8.47 16.73; Zr81 10.76 9.30 18.38; C82 13.69 9.08 19.47; N83 12.67 9.95 18.92; C84 13.20 11.28 18.74; H85 14.59 9.06 18.84; H86 14.00 9.42 20.47; H87 13.33 8.05 19.57; H88 13.66 11.65 19.67; H89 12.42 11.98 18.46; H90 13.98 11.31 17.97; C91 8.14 7.29 17.83; N92 8.63 8.47 17.08; C93 7.53 9.44 17.01; H94 8.91 6.52 17.86; H95 7.90 7.58 18.85; H96 7.24 6.87 17.36; H97 7.80 10.28 16.37; H98 7.31 9.83 18.01; H99 6.61 8.99 16.60; C100 11.11 6.63 19.60; N101 10.43 7.88 19.82; C102 9.66 7.87 21.04; H103 11.70 6.66 18.67; H104 10.41 5.79 19.49; H105 11.80 6.38 20.42; H106 9.11 8.81 21.17; H107 8.92 7.05 21.04; H108 10.30 7.72 21.93; C109 9.89 11.43 20.10; N110 9.77 11.07 18.70; C111 9.22 12.14 17.92; H112 10.41 10.65 20.67; H113 10.47 12.36 20.23; H114 8.91 11.58 20.57; H115 9.21 11.89 16.85; H116 8.18 12.38 18.21; H117 9.81 13.06 18.03"}, "run_times": ["search for the step's paths with the learned potential PET-MAD and D3(BJ) (117 atoms): 7,663 s on 16 vCPUs (AMD EPYC).", "first guesses at the step's saddles with the learned potential PET-MAD and D3(BJ) (117 atoms): 615 s on 16 vCPUs (AMD EPYC).", "searches for saddles and their ends with a learned potential, and not DFT, 2 runs (117 atoms): 4 to 162 s each on one shared H100.", "relaxations with a learned potential, and not DFT, 2 runs (88 to 117 atoms): 16 to 38 s each on one shared H100.", "checks of the proposed structures with the learned potential PET-MAD and D3(BJ), 2 runs (117 atoms): 41 to 270 s each on 8 vCPUs (AMD EPYC).", "r²SCAN+rVV10 relaxation in our DFT code, with the learned potential PET-MAD choosing the steps, 10 runs (80 to 117 atoms): 62 to 340 s each on 16 vCPUs (AMD EPYC, Intel Xeon).", "r²SCAN+rVV10 single point in our DFT code, with a search for lower electronic states, 16 runs (80 to 117 atoms): 132 to 1,261 s each on 16 vCPUs (AMD EPYC, Intel Xeon).", "r²SCAN+rVV10 relaxation of a molecule in our DFT code, with the learned potential PET-MAD choosing the steps, 2 runs (29 to 37 atoms): 69 to 115 s each on 16 vCPUs (AMD EPYC, Intel Xeon).", "r²SCAN+rVV10 single point of a molecule in our DFT code, with a search for lower electronic states, 2 runs (29 to 37 atoms): 40 to 49 s each on 16 vCPUs (AMD EPYC).", "r²SCAN+rVV10 search for saddles and their ends in our DFT code, with the learned potential PET-MAD choosing the steps (117 atoms): 5,418 s on 16 vCPUs (Intel Xeon).", "search for the lowest product with the learned potential PET-MAD and D3(BJ) (117 atoms): 585 s on 16 vCPUs (AMD EPYC).", "rev-vdW-DF2 single point of a molecule in our DFT code, with a search for lower electronic states, 2 runs (29 to 37 atoms): 26 to 28 s each on 16 vCPUs (AMD EPYC).", "RPBE single point of a molecule in our DFT code, with a search for lower electronic states, 2 runs (29 to 37 atoms): 13 to 18 s each on 16 vCPUs (AMD EPYC, Intel Xeon).", "HSE06-D3(BJ) single point of a molecule in our DFT code, with a search for lower electronic states (37 atoms): 15 s on one H200.", "ωB97M-V single point of a molecule in our DFT code, with a search for lower electronic states, 2 runs (29 to 37 atoms): 20 to 28 s each on one H100.", "HSE06-D3(BJ) single point of a molecule in our DFT code, with a search for lower electronic states (29 atoms): 10 s on one H100.", "rev-vdW-DF2 single point in our DFT code, with a search for lower electronic states (80 atoms): 116 s on 16 vCPUs (Intel Xeon).", "RPBE single point in our DFT code, with a search for lower electronic states (80 atoms): 105 s on 16 vCPUs (AMD EPYC).", "HSE06-D3(BJ) single point in our DFT code, with a search for lower electronic states (80 atoms): 20 s on one H200.", "ωB97M-V single point in our DFT code, with a search for lower electronic states (80 atoms): 57 s on one H100.", "rev-vdW-DF2 single points on 5 structures in our DFT code, with a search for lower electronic states (117 atoms): 489 s on 16 vCPUs (AMD EPYC).", "RPBE single points on 5 structures in our DFT code, with a search for lower electronic states (117 atoms): 424 s on 16 vCPUs (AMD EPYC).", "HSE06-D3(BJ) single points on 5 structures in our DFT code, with a search for lower electronic states (117 atoms): 134 s on one H100.", "ωB97M-V single points on 5 structures in our DFT code, with a search for lower electronic states (117 atoms): 406 s on one H100.", "r²SCAN+rVV10 force constants by finite differences in our DFT code, 8 runs (29 to 117 atoms): 146 to 3,704 s each on 16 vCPUs (AMD EPYC, Intel Xeon)."]}